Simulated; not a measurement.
{"formula": "La8PdAl2", "space_group": "C2/m", "property": "Bader charges", "method": {"name": "r²SCAN, with Bader's analysis of the density", "program": "our DFT code", "known_error": "In our tests on over 100 crystals, our DFT code's and VASP's mean charges of an element differed by 0.01 e in the median, and by about 0.3 e at most, in perchlorates, where our DFT code's match a calculation with all the electrons."}, "notes": ["Sites are numbered by element in the order of the structure's list, and are given only where an element's atoms differ by 0.05 e or more.", "A Bader charge is not an oxidation state: in a salt it's usually smaller, and in an alloy it also counts how the atoms share the space.", "Our own script averages the atoms' charges, and gives any maximum of the density on a bond between two like atoms of a non-metal or metalloid to those atoms.", "Electrons between the atoms, as in an electride, count as an atom's unless the density has a maximum there."], "values": {"mean_charges_e": {"La": 0.66, "Pd": -1.98, "Al": -1.65}, "charges_of_unlike_sites_e": {"La1": 0.62, "La2": 0.65, "La3": 0.71, "La4": 0.65}, "mean_basin_volumes_Å3": {"La": 29.8, "Pd": 32.7, "Al": 35.0}}, "structure": {"cell": {"a": 19.207, "b": 5.331, "c": 6.935, "beta": 106.01}, "sites": [["La", "4i", 0.0928, 0, 0.439], ["La", "4i", 0.1561, 0, 0.9496], ["La", "4i", 0.2883, 0, 0.7329], ["La", "4i", 0.4859, 0, 0.2151], ["Pd", "2a", 0, 0, 0], ["Al", "4i", 0.3202, 0, 0.289]], "relaxed_in": "r²SCAN", "starting_structure": "a calculated one from the Alexandria database"}, "ground_state": {"method": "r²SCAN", "program": "our DFT code", "energy_above_hull_meV_per_atom": 30, "magnetic_order": "none"}, "run_times": {"this_property": ["Our DFT code, r²SCAN single point with Bader charges (11 atoms, 280 k-points): 19 s on 16 vCPUs (AMD EPYC)."]}}